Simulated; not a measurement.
{"material": "amorphous SiO₂/largely crystalline HfO₂ with an oxide layer of 50% Tb and 50% Zr", "family": "dipole layers between amorphous silica and largely crystalline hafnia", "design": {"dopant": "Zr", "codopant": "Tb", "share": 50}, "added_cations_1e14_per_cm2": {"Tb": 3.63, "Zr": 3.63}, "method": "Learned potentials made this structure. NEP89 quenched the two films, and PET-MAD relaxed them, and then, with every mass set to 25 u, melted the middle of the stack at 5000 K, held it at 3200 K for 4.5 ps, cooled it to 1400 K in 9 ps and then to 100 K, and relaxed it. r²SCAN in our DFT code at 500 eV (PAW, Γ point, dipole correction) then relaxed it for up to 12 steps, towards 0.12 eV/Å. Atoms tagged 0 stayed where the potentials put them, and those tagged 2 moved as one body. The undoped stacks' and crystalline oxides' values were calculated beforehand in our DFT code, with the same PAW files. A threshold shift is the vacuum step of a blank, which is the same stack with a layer of HfO₂, less this stack's. The learned potential is poor for open 4f shells, so it melted Y in place of Tb, and only the DFT relaxation tells the two apart. There Tb is trivalent, with its 4f electrons held in the core, so their levels are left out of the gap.", "check_against_measurements": "This method missed its check: for six elements, differences between mean shifts were 0.32 V off, where 0.25 was allowed and predicting no change gives 0.44. That supports a large change's direction, and not its size. The other quantities are unchecked. No measured shift was compared for Tb. No measured shift was compared for Zr.", "limits": "There is no silicon channel, gate metal or fixed charge, and the layer was put at the interface by hand. The potentials have no explicit long-range electrostatics. PET-MAD's energies favour large dipoles more than r²SCAN's do, so it probably exaggerates differences between layers. The slab's free faces can set its gap. The melt's height is fixed by an assumed volume for each oxide, which the added thickness mostly repeats.", "note": "This is one small glass. Its step scatters from glass to glass by 0.6 to 1.2 V, depending on the layer, so only the mean of many is a prediction. A state's shares are as our DFT code divides it among the atoms, and another division would give other shares.", "caution": "Some of these results are doubtful; see the notes after them.", "zero_of_the_shifts": "The blank only adds HfO₂ to HfO₂, which should shift nothing, yet its vacuum step lies 0.26 ± 0.05 V from that of the stack with no layer, for an unknown cause. So the zero of these shifts is unsure by about that much, and those from the blank were mostly more negative than the measured ones.", "threshold_shift_of_all_cells_V": {"mean": -0.348, "standard_error": 0.06, "cells": 125, "mean_from_the_stack_with_no_layer": -0.085}, "r2SCAN": {"vacuum_step_hafnia_less_silica_eV": -1.122, "slab_gap_eV": 4.45, "highest_filled_state_shares": {"O": 0.94, "Si": 0.0, "Hf": 0.03, "Tb": 0.02, "Zr": 0.0}, "lowest_empty_state_shares": {"O": 0.39, "Si": 0.0, "Hf": 0.61, "Tb": 0.0, "Zr": 0.0}, "threshold_shift_V": -0.168, "largest_force_left_eV_per_angstrom": 0.099, "dopants": {"Tb": {"effective_coordination_number": 4.96, "oxygen_bond_angstrom": 2.244, "share_of_its_oxygens_on_Si": 0.3, "share_of_its_oxygens_on_Hf": 0.55}, "Zr": {"effective_coordination_number": 4.86, "oxygen_bond_angstrom": 2.043, "share_of_its_oxygens_on_Si": 0.45, "share_of_its_oxygens_on_Hf": 0.5}}, "Si_O_Si_bridges": 42, "oxygens_on_one_Si": 12, "O_O_bonds": 0}, "structure_from_the_learned_potentials": {"cell_angstrom": [10.5, 10.5, 29.0], "elements": "O O O Si O Si Si Si Si O O O Si O O Si O O Si O Si O O Si O Si O Si O Si O O O O O Si O O Si O Si O O O O O O Si O O O O O O O Si O Si Si Si Si O Si O O O O O Si O O O O Hf O Hf Hf O O O O O O O O O Hf Hf O O O Hf O Hf O O O O Hf O Hf O O O Hf O Hf Hf O O O O Hf Hf Hf O Hf Hf O Hf O O O Hf Hf Hf O O O Hf O Hf O O O O O O O O Hf O O O O Tb Zr O O Zr O Zr O O Zr O O O O O Tb O Tb Tb O O", "tags": "1010011110010111110000110000100011111101010100100001000111101011010101002212212212222111212111222221221121112122122111121111221212211121211112221111111111111111111111", "positions_angstrom": [[3.016, 5.287, 9.99], [8.64, 5.703, 7.425], [2.333, 9.827, 8.987], [5.654, 4.928, 6.615], [6.681, 10.021, 8.725], [6.186, 1.02, 8.963], [6.633, 5.296, 13.701], [3.664, 6.444, 10.943], [1.697, 4.859, 9.151], [6.353, 4.644, 8.062], [8.553, 8.902, 7.307], [0.74, 4.265, 10.323], [1.719, 0.686, 8.406], [7.038, 0.617, 11.924], [5.725, 8.952, 11.275], [0.638, 1.173, 11.311], [5.091, 0.874, 10.152], [1.213, 2.012, 12.603], [2.967, 1.622, 5.837], [2.766, 3.223, 5.526], [8.082, 9.222, 8.804], [2.188, 3.916, 7.895], [9.265, 9.664, 9.748], [0.365, 5.22, 11.596], [8.873, 7.211, 5.278], [7.969, 4.474, 8.272], [9.904, 9.843, 5.266], [2.728, 4.519, 6.48], [7.383, 7.834, 9.465], [0.227, 0.651, 5.807], [0.451, 7.987, 6.647], [4.494, 1.259, 5.344], [7.353, 3.061, 11.783], [9.542, 1.609, 11.267], [8.285, 4.607, 9.848], [3.187, 8.485, 9.052], [1.274, 1.465, 9.803], [9.782, 6.268, 14.74], [8.563, 2.838, 5.884], [1.344, 3.643, 14.863], [8.208, 5.837, 5.854], [7.482, 1.796, 9.573], [2.876, 1.287, 7.431], [1.856, 1.131, 15.189], [8.455, 3.114, 7.498], [5.592, 3.574, 5.75], [3.386, 2.849, 13.732], [9.53, 8.482, 6.093], [0.432, 0.506, 7.422], [6.58, 5.996, 5.807], [1.726, 0.815, 5.145], [2.886, 7.818, 10.502], [4.114, 5.325, 6.741], [0.811, 6.047, 8.434], [7.326, 1.817, 5.469], [5.508, 0.018, 11.527], [4.586, 0.473, 12.71], [1.896, 2.286, 14.066], [5.846, 7.961, 9.991], [1.43, 6.865, 7.182], [7.964, 1.672, 11.113], [1.761, 5.754, 6.03], [8.013, 4.511, 11.426], [5.222, 6.544, 10.469], [8.563, 4.352, 5.198], [7.147, 5.624, 12.165], [5.712, 1.647, 7.582], [4.784, 8.538, 8.886], [5.797, 2.002, 6.011], [0.778, 10.124, 11.699], [2.737, 7.598, 7.812], [9.898, 2.016, 5.503], [8.214, 3.054, 22.042], [9.688, 10.052, 23.426], [4.333, 4.709, 19.726], [9.69, 3.053, 23.426], [1.85, 8.302, 22.323], [4.284, 8.161, 19.918], [0.484, 4.801, 23.794], [2.964, 6.552, 22.039], [9.47, 4.504, 12.196], [5.685, 6.554, 21.845], [8.543, 1.304, 23.855], [3.291, 4.803, 23.853], [8.212, 6.556, 22.043], [4.432, 3.201, 17.651], [8.043, 0.951, 18.796], [2.955, 8.098, 18.293], [0.483, 8.303, 23.797], [6.482, 10.043, 18.487], [5.684, 10.053, 21.846], [5.015, 10.116, 19.845], [8.934, 4.379, 16.628], [0.43, 6.386, 19.658], [0.437, 3.052, 21.838], [5.732, 1.302, 23.802], [2.966, 3.053, 22.038], [8.543, 8.305, 23.855], [4.438, 3.052, 23.429], [4.271, 6.533, 18.069], [7.101, 1.304, 22.33], [3.29, 1.304, 23.852], [9.742, 1.579, 19.622], [4.352, 1.494, 19.565], [7.102, 4.804, 22.329], [9.155, 9.674, 19.005], [9.955, 4.431, 14.402], [0.559, 10.285, 19.569], [0.434, 10.052, 21.84], [6.195, 1.941, 15.352], [0.435, 6.553, 21.84], [8.544, 4.805, 23.854], [5.487, 6.444, 19.763], [7.099, 8.304, 22.332], [1.853, 4.801, 22.323], [6.911, 4.805, 20.14], [7.841, 2.711, 15.992], [5.547, 3.083, 19.53], [9.246, 6.844, 18.609], [4.434, 10.052, 23.43], [1.262, 8.33, 19.946], [0.911, 0.298, 17.662], [9.752, 4.557, 19.566], [8.21, 4.958, 18.384], [1.852, 1.303, 22.323], [9.688, 6.553, 23.426], [1.673, 4.824, 20.236], [5.732, 4.802, 23.799], [9.502, 2.303, 14.85], [4.435, 6.551, 23.429], [5.687, 3.052, 21.845], [7.795, 8.291, 18.37], [8.621, 1.063, 16.892], [9.971, 9.478, 15.209], [3.29, 8.303, 23.851], [1.69, 1.347, 20.226], [0.483, 1.304, 23.794], [6.793, 1.414, 20.282], [3.14, 10.045, 18.835], [6.89, 8.054, 20.186], [0.647, 3.074, 19.732], [2.962, 10.053, 22.039], [8.212, 10.054, 22.042], [5.731, 8.303, 23.804], [0.11, 6.725, 11.154], [5.532, 2.266, 13.446], [3.118, 4.897, 13.979], [7.238, 2.976, 18.156], [5.226, 4.508, 13.65], [3.185, 4.746, 17.855], [1.749, 3.198, 18.036], [10.022, 8.638, 11.325], [8.702, 8.588, 12.619], [1.673, 6.433, 18.107], [10.414, 0.637, 15.868], [6.539, 6.682, 14.479], [1.184, 5.066, 12.965], [6.732, 6.384, 18.061], [3.514, 6.218, 12.512], [3.539, 5.446, 15.831], [8.534, 7.971, 14.659], [7.711, 4.21, 14.319], [2.997, 1.373, 17.647], [5.32, 7.236, 16.233], [3.743, 8.61, 16.597], [7.268, 8.382, 16.471]]}, "structure_after_r2SCAN": {"cell_angstrom": [10.5, 10.5, 29.0], "elements": "O O O Si O Si Si Si Si O O O Si O O Si O O Si O Si O O Si O Si O Si O Si O O O O O Si O O Si O Si O O O O O O Si O O O O O O O Si O Si Si Si Si O Si O O O O O Si O O O O Hf O Hf Hf O O O O O O O O O Hf Hf O O O Hf O Hf O O O O Hf O Hf O O O Hf O Hf Hf O O O O Hf Hf Hf O Hf Hf O Hf O O O Hf Hf Hf O O O Hf O Hf O O O O O O O O Hf O O O O Tb Zr O O Zr O Zr O O Zr O O O O O Tb O Tb Tb O O", "tags": "1010011110010111110000110000100011111101010100100001000111101011010101002212212212222111212111222221221121112122122111121111221212211121211112221111111111111111111111", "positions_angstrom": [[3.01, 5.29, 9.998], [8.64, 5.703, 7.425], [2.313, 9.824, 8.989], [5.654, 4.928, 6.615], [6.681, 10.021, 8.725], [6.187, 1.022, 8.965], [6.676, 5.384, 13.674], [3.676, 6.46, 10.918], [1.698, 4.859, 9.146], [6.353, 4.644, 8.062], [8.553, 8.902, 7.307], [0.732, 4.261, 10.303], [1.719, 0.686, 8.406], [7.063, 0.636, 11.905], [5.736, 8.962, 11.269], [0.663, 1.228, 11.286], [5.1, 0.878, 10.163], [1.238, 2.097, 12.554], [2.967, 1.622, 5.837], [2.766, 3.223, 5.526], [8.082, 9.222, 8.804], [2.188, 3.916, 7.895], [9.271, 9.688, 9.734], [0.39, 5.246, 11.562], [8.873, 7.211, 5.278], [7.969, 4.474, 8.272], [9.904, 9.843, 5.266], [2.728, 4.519, 6.48], [7.387, 7.84, 9.46], [0.227, 0.651, 5.807], [0.451, 7.987, 6.647], [4.494, 1.259, 5.344], [7.394, 3.084, 11.781], [9.564, 1.645, 11.241], [8.308, 4.611, 9.839], [3.189, 8.496, 9.041], [1.293, 1.502, 9.777], [9.913, 6.381, 14.698], [8.563, 2.838, 5.884], [1.435, 3.729, 14.82], [8.208, 5.837, 5.854], [7.481, 1.809, 9.564], [2.876, 1.287, 7.431], [1.915, 1.224, 15.125], [8.455, 3.114, 7.498], [5.592, 3.574, 5.75], [3.439, 2.927, 13.637], [9.53, 8.482, 6.093], [0.432, 0.506, 7.422], [6.58, 5.996, 5.807], [1.726, 0.815, 5.145], [2.884, 7.827, 10.486], [4.114, 5.325, 6.741], [0.811, 6.047, 8.434], [7.326, 1.817, 5.469], [5.524, 0.025, 11.537], [4.632, 0.477, 12.742], [1.956, 2.371, 13.999], [5.849, 7.98, 9.976], [1.43, 6.865, 7.182], [7.987, 1.692, 11.094], [1.761, 5.754, 6.03], [8.041, 4.542, 11.419], [5.224, 6.554, 10.418], [8.563, 4.352, 5.198], [7.152, 5.662, 12.115], [5.712, 1.647, 7.582], [4.783, 8.564, 8.875], [5.797, 2.002, 6.011], [0.821, 10.185, 11.681], [2.737, 7.598, 7.812], [9.898, 2.016, 5.503], [8.253, 3.231, 21.97], [9.727, 10.23, 23.355], [4.387, 4.881, 19.66], [9.729, 3.23, 23.355], [1.89, 8.48, 22.252], [4.332, 8.33, 19.856], [0.523, 4.978, 23.722], [3.003, 6.73, 21.967], [9.494, 4.569, 12.189], [5.724, 6.732, 21.773], [8.582, 1.481, 23.783], [3.33, 4.98, 23.781], [8.251, 6.733, 21.971], [4.495, 3.376, 17.59], [8.1, 1.106, 18.743], [2.983, 8.271, 18.245], [0.522, 8.481, 23.726], [6.524, 10.201, 18.433], [5.723, 10.23, 21.774], [5.055, 10.28, 19.785], [8.994, 4.525, 16.566], [0.47, 6.549, 19.582], [0.476, 3.229, 21.767], [5.771, 1.48, 23.73], [3.005, 3.23, 21.967], [8.582, 8.482, 23.784], [4.477, 3.229, 23.357], [4.31, 6.717, 18.0], [7.14, 1.481, 22.259], [3.329, 1.481, 23.78], [9.798, 1.745, 19.551], [4.408, 1.661, 19.487], [7.142, 4.981, 22.257], [9.21, 9.833, 18.949], [10.025, 4.537, 14.393], [0.618, 10.458, 19.513], [0.474, 10.229, 21.768], [6.269, 2.04, 15.304], [0.474, 6.731, 21.768], [8.583, 4.983, 23.782], [5.535, 6.619, 19.689], [7.138, 8.482, 22.26], [1.892, 4.979, 22.252], [6.966, 4.976, 20.06], [7.895, 2.838, 15.956], [5.601, 3.251, 19.451], [9.29, 7.006, 18.531], [4.474, 10.23, 23.358], [1.294, 8.488, 19.877], [0.964, 0.462, 17.605], [9.806, 4.722, 19.463], [8.256, 5.136, 18.309], [1.891, 1.481, 22.251], [9.727, 6.731, 23.355], [1.719, 4.992, 20.161], [5.771, 4.98, 23.727], [9.569, 2.43, 14.818], [4.474, 6.729, 23.357], [5.726, 3.229, 21.773], [7.845, 8.463, 18.302], [8.673, 1.188, 16.838], [10.06, 9.585, 15.174], [3.329, 8.48, 23.779], [1.743, 1.531, 20.16], [0.522, 1.481, 23.723], [6.841, 1.591, 20.211], [3.137, 10.211, 18.846], [6.944, 8.221, 20.117], [0.698, 3.243, 19.663], [3.002, 10.231, 21.968], [8.251, 10.231, 21.971], [5.77, 8.48, 23.732], [0.131, 6.741, 11.096], [5.59, 2.327, 13.388], [3.174, 4.981, 13.958], [7.291, 3.134, 18.081], [5.275, 4.586, 13.671], [3.233, 4.914, 17.817], [1.808, 3.355, 17.969], [10.1, 8.673, 11.281], [8.767, 8.655, 12.558], [1.717, 6.592, 18.043], [10.468, 0.761, 15.822], [6.618, 6.777, 14.439], [1.248, 5.107, 12.899], [6.771, 6.565, 17.978], [3.577, 6.28, 12.493], [3.562, 5.588, 15.795], [8.621, 8.07, 14.626], [7.777, 4.321, 14.284], [3.063, 1.512, 17.578], [5.353, 7.447, 16.156], [3.776, 8.849, 16.581], [7.32, 8.555, 16.4]]}, "notes_on_the_results": {"known_limit": "Where our DFT code holds a lanthanide's 4f shell in the core, it uses pslibrary's PAW files with an added f projector. That projector was set by agreement with VASP, so a repeat in VASP isn't wholly independent. "}, "run_times": ["melt and quench of 2 cells with the learned potential PET-MAD, 64 runs (166 atoms): 2,493 to 5,575 s each on 4 vCPUs (AMD EPYC, Intel Xeon).", "r²SCAN relaxation in our DFT code, 127 runs (166 atoms): 112 to 939 s each on 16 vCPUs (AMD EPYC, Intel Xeon).", "HSE06 single point in our DFT code, 4 runs (166 atoms): 434 to 899 s each on 16 vCPUs (AMD EPYC, Intel Xeon)."]}